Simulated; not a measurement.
{"property": "binding of a point defect to a dislocation", "host": "InP", "host_structure": "zinc-blende", "dislocation": "90° Shockley partial", "burgers_vector": "1/6⟨112⟩, 2.41 Å long", "line": "⟨110⟩", "glide_plane": "{111}", "core": "P core", "form": "glide set, with the double-period reconstruction", "defect": "Si in place of In", "series": ["Substitutes for In, and its vacancy, at the 90° Shockley partial (P core; double period) in InP, by defect", "Si in place of In at the dislocations of InP, by dislocation"], "definition": "The defect's energy in the perfect crystal less that at its best place found at the core, each over the same cell without it, so that a positive value means attraction. The defect is defined by the atoms added and removed, and may take any shape. The main value has the Fermi level at the middle of each method's own gap, and on each side the charge that HSE06 makes stable there, among those found. The cores' own bands keep their filling.", "cell": "A periodic cell of 576 atoms, 16.7 Å long along the line, has two straight dislocations of opposite sign, joined by a ribbon of intrinsic stacking fault. Each lies 20 Å from the nearest other, and the cell was strained to cancel its mean stress, except along the line. The two cores are chemically unlike, and can carry opposite charges, which shifts each one's electrostatic potential. One dislocation takes the defect.", "method": "Plane-wave PAW DFT in our DFT code, at 0 K, with no vibrations or spin–orbit coupling. Every run has a cutoff of 330 eV (the middle of its fade, and below the program's default for many elements) and Gaussian smearing of 0.01 eV. r²SCAN relaxed the structures, at its own lattice. The values in HSE06 and a dielectric-dependent r²SCAN hybrid (10.3% exact exchange, which is 1/ε∞ in r²SCAN) are single points on those. Each supercell's energy follows our DFT code's search for lower electronic states, magnetic ones included. The reference is a perfect supercell of 576 atoms with the same length along the line. Forces are under 0.02 eV/Å, at the k-point (¼, ¼, ¼). Charged cells have Kumagai and Oba's correction, with r²SCAN's static permittivity (a mean of 12.7), and the two cells are aligned by the potential at the atoms farthest from the cores. A charge counts only where our own test finds its carriers bound to the defect, and not spread through the cell or along a core. A carrier that only a hybrid's own relaxation would trap is missed.", "search": "At the core the learned potential PET-MAD made 65 relaxations, from unlike sites and from random leaps. At each charge of the main search another learned potential relaxed 45 starts. DFT relaxed 38 structures: the lowest of those and some sites picked for their strain or bonding, and at other charges its own lowest and some with a bond opened, and some from forms that were found for like defects or in other cells. The perfect crystal was searched likewise, with 5 in DFT.", "known_errors": "This kind of calculation missed its small check against measurements. In Si, r²SCAN binds neutral O 44% and neutral B 90% more strongly than measured, and neutral Au 53% more weakly, though measurements average over sites. A weaker check of sites, mostly against images of nitride alloys, passed with 9 of 10: in eight cases in GaN, AlN and diamond (four from one experiment) r²SCAN puts the solute on the observed side of the core, as its size alone would, and in GaN it picks the dislocation that gathers more Al, but not the one that gathers more Mg. Binding energies in other hosts, and the charge levels, are unchecked. In 15 repeats, a cell with 1.8 times the atoms changed r²SCAN's binding by 0.025 eV (3%) on average, and by up to 0.08 eV (20%) for a charged dopant in GaAs. In 5, a longer line changed it by 0.016 eV (1%) on average. In 29 random cases, two searches from different seeds, one twice as wide and neither with exchanges of atoms, gave main values within 0.05 eV in 25. For a vacancy and an interstitial in SiC they differed by 0.6 and 0.7 eV (19 and 66%). In 6 cases the energy at some charge differed by over 0.1 eV, so the other charges and the levels are less sure. On 67 bindings in 14 semiconductors, r²SCAN in VASP differed by 0.024 eV (2%) on average, and at most by 0.18 eV (43%), for Cu in InP. That leaves out five in which VASP ended in another spin state, and those in which it gave no value. In 58 tests of r²SCAN, PBEsol and RPBE on small cells, these settings gave forces within 0.5% of those at 600 eV with the default cores.", "doubts": ["A charged defect's binding here includes the electrostatic potential of a charged line, which depends on the distance to the other core, and in a real crystal on its screening."], "charge": {"at_the_core": 1, "in_the_perfect_crystal": 1}, "binding_energy_eV": {"r²SCAN": 0.27, "HSE06": 0.27, "dielectric-dependent r²SCAN hybrid": 0.27}, "agreement": "All find attraction. They span 0.00 eV, or 0% of their mean size.", "by_charge": {"+1": {"r²SCAN at the core": "4 P at 2.27–2.29 Å, 0.0 μB", "r²SCAN in the perfect crystal": "4 P at 2.31 Å, 0.0 μB", "binding_eV": {"r²SCAN": 0.27, "HSE06": 0.27}}, "0": {"r²SCAN at the core": "4 P at 2.28–2.31 Å, 1.0 μB", "r²SCAN in the perfect crystal": "leaves electrons in a band"}, "−1": {"r²SCAN at the core": "4 P at 2.22–2.32 Å, 0.0 μB", "r²SCAN in the perfect crystal": "3 P at 2.32–2.33 Å, 0.0 μB, and metastable, as freeing carriers to a band gains 1.62 eV"}, "−2": {"r²SCAN at the core": "4 P at 2.22–2.32 Å, 1.0 μB, and metastable, as freeing carriers to a band gains 0.10 eV", "r²SCAN in the perfect crystal": "not calculated"}, "−3": {"r²SCAN at the core": "4 P at 2.22–2.31 Å, 0.0 μB", "r²SCAN in the perfect crystal": "not calculated"}}, "charge_levels": {"about": "Transitions between the charges that count, in eV above the perfect crystal's valence edge, so with no shallow, hydrogen-like ones. HSE06 has only the charges that r²SCAN makes stable, or nearly so, in or near its gap, at the core or in the crystal. The core's are given only within the window in which the clean core stays neutral, as judged by the clean array's bands and by opening a bond to trap two carriers. Here it's narrowed by a deeper trap, which separate runs found by relaxing a guest's charged form without the guest.", "r²SCAN": {"crystal's_gap": 1.03, "in_the_perfect_crystal": "none found", "window": [0.49, 0.97], "at_the_core": {"+1/−1": 0.7, "−1/−3": 0.83}, "binding_eV_with_the_Fermi_level_at_the_window's_ends": [0.27, 1.07]}, "HSE06": {"crystal's_gap": 1.36, "in_the_perfect_crystal": "none found", "window": [0.55, 1.23], "at_the_core": {"+1/−1": 0.95, "−1/−3": 1.12}, "binding_eV_with_the_Fermi_level_at_the_window's_ends": [0.27, 1.05]}}, "by_place": {"about": "r²SCAN's binding at each unlike place that it relaxed, with the charge +1 there and in the perfect crystal. It leaves out 2 where the defect didn't hold that charge or the other dislocation changed, which may be lower.", "columns": ["x from the core's middle (Å)", "y", "the clean site's volume (% over the crystal's)", "nearest atoms", "binding (eV)"], "rows": [[-2.3, -6.0, -3.4, "4 P at 2.27–2.29 Å", 0.27], [-3.3, -2.6, -3.3, "4 P at 2.25–2.35 Å", 0.09], [-11.9, -9.3, 0.0, "4 P at 2.31 Å", 0.01, "between the dislocations"], [-3.3, -2.6, -2.3, "4 P at 2.27–2.33 Å", 0.0], [-0.6, 0.9, 4.4, "4 P at 2.28–2.46 Å", -0.71], [4.1, 0.9, 6.3, "4 P at 2.27–2.50 Å", -0.79]]}, "structures_in_r²SCAN": {"about": "Of the main states. Atoms are given in Å from the guest, with z along the line, and at the core y normal to {111}. The crystal's nearest neighbours are 2.56 Å apart. A Löwdin charge depends on its basis, and suits only a comparison of the two places.", "clean_core": {"period_ang": 8.35, "in_8.35_ang_of_line": {"rings_of_3_4_5_or_7_atoms": {"5": 4, "7": 8}, "atoms_without_their_four_usual_neighbours": {"P bonded to 3 In and 1 P": 4}}, "shortest_and_longest_bonds_ang": {"In–P": [2.49, 2.71], "P–P": [2.24, 2.24]}, "least_and_greatest_bond_angle_deg": [92, 133]}, "at_the_core": {"ang_from_the_core's_middle": 6.5, "side": "the extra half-plane's (compressed)", "clean_site's_Voronoi_volume_percent_over_the_crystal's": -3.4, "clean_site's_neighbours": {"P": 4}, "electron's_potential_energy_at_the_clean_site_over_the_far_atoms'_eV": -0.03, "nearest_atoms": "4 P at 2.27–2.29 Å", "ang_off_its_site": 0.06, "host_atoms_that_moved_over_0.3_bonds": 0, "Lowdin_charge_e": 0.5, "moment_added_to_the_cell_muB": 0.0, "charge_correction_eV": 0.06, "atoms": ["Si 0.00 0.00 0.00", "P -0.01 2.27 -0.01", "P -2.16 -0.71 -0.01", "P 1.06 -0.74 -1.89", "P 1.06 -0.72 1.90", "In 3.52 0.02 -1.92", "In -3.49 0.10 2.07", "In -2.35 -3.31 -0.02", "In -3.48 0.13 -2.10", "In 1.16 -3.31 2.04", "In 2.27 3.36 0.30", "In -1.08 3.35 2.05", "In 1.17 -3.33 -2.05", "In 3.54 0.02 2.12", "In 0.02 0.12 -4.13", "In 0.02 0.12 4.14", "In -1.03 3.43 -2.09"]}, "in_the_perfect_crystal": {"nearest_atoms": "4 P at 2.31 Å", "ang_off_its_site": 0.0, "host_atoms_that_moved_over_0.3_bonds": 0, "Lowdin_charge_e": 0.48, "moment_added_to_the_cell_muB": 0.0, "charge_correction_eV": 0.06, "atoms": ["Si 0.00 0.00 0.00", "P -2.17 -0.77 0.00", "P 0.00 2.31 0.00", "P 1.09 -0.77 -1.89", "P 1.09 -0.77 1.89", "In -1.20 3.35 2.09", "In -3.56 0.02 -2.09", "In 1.18 -3.39 -2.04", "In -1.20 3.35 -2.09", "In -3.56 0.02 2.09", "In 3.58 0.02 2.04", "In 1.18 -3.39 2.04", "In 3.58 0.02 -2.04", "In 2.41 3.35 0.00", "In -2.35 -3.39 0.00", "In -0.03 0.02 -4.14", "In -0.03 0.02 4.14"]}}, "run_times": ["r²SCAN relaxation of the host alone in the dipole's cell, with a search for lower electronic states, in our DFT code (576 atoms): 53 s on one H100.", "a search of a defect's sites and shapes, with the learned potential PET-MAD, 2 runs (576 atoms): 163 to 198 s each on 16 vCPUs (Intel Xeon).", "r²SCAN relaxation of the defect in the dipole's cell, with a search for lower electronic states, in our DFT code, 38 runs (576 atoms): 48 to 476 s each on one H100.", "relaxations with a learned potential, and not DFT, 8 runs (576 atoms): 4 to 14 s each on one shared H100.", "r²SCAN relaxation of the host after the guest has left, in the dipole's cell, with a search for lower electronic states, in our DFT code, 6 runs (576 atoms): 74 to 84 s each on one H100.", "HSE06 single point of the defect in the dipole's cell, with a search for lower electronic states, in our DFT code, 3 runs (576 atoms): 112 to 133 s each on one H100.", "HSE06 single point of the host alone in the dipole's cell, with a search for lower electronic states, in our DFT code (576 atoms): 114 s on one H100.", "r²SCAN relaxation of carriers that the clean core traps, in the dipole's cell, with a search for lower electronic states, in our DFT code (576 atoms): 789 s on one H100.", "r²SCAN relaxation of carriers that the clean core traps, in the dipole's cell, with a search for lower electronic states, in our DFT code (576 atoms): 63 s on one H200.", "HSE06 single point of carriers that the clean core traps, in the dipole's cell, with a search for lower electronic states, in our DFT code (576 atoms): 121 s on one H100.", "dielectric-dependent r²SCAN hybrid single point of the defect in the dipole's cell, with a search for lower electronic states, in our DFT code (576 atoms): 152 s on one H100.", "dielectric-dependent r²SCAN hybrid single point of the host alone in the dipole's cell, with a search for lower electronic states, in our DFT code (576 atoms): 139 s on one H200.", "r²SCAN relaxation of the host alone in the perfect supercell, with a search for lower electronic states, in our DFT code (576 atoms): 46 s on one H100.", "r²SCAN relaxation of the defect in the perfect supercell, with a search for lower electronic states, in our DFT code, 5 runs (576 atoms): 48 to 101 s each on one H100.", "HSE06 single point of the defect in the perfect supercell, with a search for lower electronic states, in our DFT code (576 atoms): 114 s on one H100.", "HSE06 single point of the host alone in the perfect supercell, with a search for lower electronic states, in our DFT code (576 atoms): 111 s on one H200.", "dielectric-dependent r²SCAN hybrid single point of the defect in the perfect supercell, with a search for lower electronic states, in our DFT code (576 atoms): 156 s on one H100.", "dielectric-dependent r²SCAN hybrid single point of the host alone in the perfect supercell, with a search for lower electronic states, in our DFT code (576 atoms): 148 s on one H200."]}